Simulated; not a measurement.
{"formula": "BiSnBS4", "space_group": "P2_1", "property": "point defect", "of": {"defect": "Sb on Sn's site"}, "method": {"name": "r²SCAN+rVV10 supercell at one k-point, searched from several starting structures in PBEsol, corrected for its size, and set against HSE06's band edges", "program": "VASP 6.6.1, with our DFT code for the band edges and the permittivity, and pydefect 0.10.1 for the correction"}, "notes": ["Charges from +1 to −1 were calculated, in a supercell of 56 atoms whose images lie 11.2 Å apart. There, at one mean-value k-point, away from Γ, VASP relaxed eleven defect structures with PBEsol, and then, with r²SCAN+rVV10, the best at each charge that the defect held. A relaxation stops, often at its first step in the second functional, once it is predicted to gain under 4 meV more in the first or 8 meV in the second, and that gain is counted. One that runs out of steps may have up to 50 meV left. The size correction (after Kumagai and Oba) uses a static permittivity of 11 to 56 by axis.", "Only the nearest neighbours are listed, so longer bonds may be left out.", "The remaining notes are on the crystal's structure and ground state.", "Without spin–orbit coupling, the gap in r²SCAN+rVV10 of a compound of Pb, Bi or Po can be far wider than the real one, as it is in PbTe and Bi₂Te₃.", "With spin–orbit coupling a gap in r²SCAN+rVV10 is usually too narrow, so it needn't be nearer the real one than the gap without."], "structure": {"cell": {"a": 5.979, "b": 6.267, "c": 9.124, "beta": 107.63}, "sites": [["Bi", "2a", 0.1919, 0, 0.355], ["Sn", "2a", 0.2301, 0.0724, 0.9426], ["B", "2a", 0.3468, 0.4963, 0.3032], ["S", "2a", 0.0651, 0.4929, 0.3398], ["S", "2a", 0.0967, 0.4801, 0.9218], ["S", "2a", 0.4931, 0.251, 0.2826], ["S", "2a", 0.5035, 0.7403, 0.2988]], "relaxed_in": "r²SCAN+rVV10", "starting_structure": "a guess, made by putting other elements into another crystal's structure, and relaxing or resizing it with learned potentials"}, "values": {"host_band_gap_eV": 2.05, "stable_charges": [1, -1], "transition_levels": [{"charges": "+1/-1", "above_valence_band_eV": 1.49, "below_conduction_band_eV": 0.56}], "formation_energy_with_fermi_level_at_valence_band_top_eV": {"+1": -0.61, "-1": 2.37}, "formation_energy_with_fermi_level_in_mid_gap_eV": 0.42, "growth_for_these_energies": {"favours_the_defect": "most", "chemical_potentials_from_elements_at_0_K_eV": {"Sb": -0.04, "Sn": -0.47}, "in_equilibrium_with": ["solid Bi₂S₃ from the Materials Project", "solid BS from our own calculations", "solid SnSbBS₄ (structure by analogy)"]}}, "ground_state": {"method": "r²SCAN+rVV10", "program": "our DFT code", "energy_above_hull_meV_per_atom": 0, "magnetic_order": "none"}, "notes_on_the_results": {"notes": ["Aligned by the mean electrostatic potential, HSE06's valence-band top lies 0.22 eV below r²SCAN+rVV10's, and its conduction-band bottom 0.16 eV above r²SCAN+rVV10's, whose gap is 1.67 eV with the supercell's settings. These values leave out spin–orbit coupling, which narrows the ground state's gap by 0.18 eV. Unless it is said below, a deep level stays put while those edges move, so its depth changes by that edge's shift.", "The level (+1/−1) takes more than one electron at once (negative U), and there the charge 0 lies 0.17 eV higher with its electron self-trapped (and its self-interaction taken out).", "At a charge of +1, it has 4 S at 2.49 to 3.10 Å, where Sn had 4 S at 2.67 to 3.22 Å. At a charge of −1, it has 2 S at 2.49 to 2.59 Å, where Sn had 4 S at 2.67 to 3.22 Å (of which 2 S are now 3.39 to 3.70 Å away), and lies 0.5 Å off the site, and one S atom has moved 0.9 Å away from the defect's site.", "The following capture's numbers are only for information, and aren't settled, since one of its two states is never stable. At a charge of 0 the defect can capture a hole from the valence-band top, which frees 1.66 eV. The atoms then move, by 7.8 amu^½ Å in mass-weighted distance, and give 0.84 eV to phonons, so the emission peaks at 0.82 eV. Of that relaxation, 0.19 eV is the correction for the cell's size, mostly for the ions' polarisation beyond it. The motion and its forces are only those within the cell. By the forces that set off that motion, the phonons' mean energy is 32 meV, and so the Huang–Rhys factor is 26. That makes the band 0.39 eV wide at half its height in the cold, and 0.52 eV at 300 K. The two states' parabolas cross 0.20 eV up, which is the classical barrier to capture without light. Any error in HSE06's gap passes into these energies. This capture is at the level (+1/0), 1.66 eV above the valence-band top and 0.39 eV below the conduction-band bottom. That isn't among the levels above, since the state at a charge of 0 misses being stable by 0.17 eV where it comes nearest. In that state the electron traps itself. 36% of its orbital is on one Bi, with 16% in all on two S and 7% on one B nearby. The Bi's 4 bonds to S, of 2.63 to 3.12 Å, change by between −0.06 and +0.39 Å. The Bi moves 0.41 Å relative to those neighbours.", "With the Fermi level at the valence-band top, the formation energy is 1.05 eV at a charge of 0. By these runs that charge is never stable.", "With the Fermi level less than 0.61 eV above the valence-band top its energy is below zero, so it would form until it had pushed the Fermi level back."], "on_the_method": {"known_error": "Twenty donors' levels were 0.15 eV from measured ones on average, but the seven deeper than 0.1 eV were 0.4 off and the worst 1.4; formation energies were 0.5 eV off for Schottky and Frenkel pairs, nearly all in halides, and a like calculation of neutral oxygen vacancies was 0.8 eV off."}}, "run_times": {"this_property": ["Our DFT code, r²SCAN single point, 2 runs (14 atoms): 10 s (30 k-points) and 26 s (120 k-points) on 4 vCPUs (AMD EPYC).", "Our DFT code, r²SCAN single point with band energies (14 atoms, 30 k-points, bands at 100 k-points): 16 s on 16 vCPUs (AMD EPYC).", "Our DFT code, r²SCAN single point with band energies, 2 runs (14 atoms, 30 k-points): 22 s (bands at 35 k-points) and 26 s (bands at 40 k-points) on 4 vCPUs (AMD EPYC).", "Our DFT code, HSE06 single point with band energies (14 atoms, 30 k-points, bands at 5 k-points): 88 s on 16 vCPUs (AMD EPYC).", "Our DFT code, r²SCAN single point with band energies (14 atoms, 60 k-points, bands at 4 k-points): 20 s on 4 vCPUs (AMD EPYC).", "Our DFT code, r²SCAN DFPT Γ-point phonons, permittivity and Born charges with their ground state (14 atoms, 60 k-points, further k-points of its own for the field's response): 61 s on 16 vCPUs (AMD EPYC).", "Our DFT code, r²SCAN DFPT Γ-point phonons with their ground state (14 atoms, 200 k-points): 87 s on 16 vCPUs (AMD EPYC).", "pydefect, finite-size charge corrections, 16 runs: 2 to 3 s each on 4 vCPUs (AMD EPYC), summing to 33 s.", "Its runs, timed or not, include those on the perfect crystal, and any on an element, but not those behind its hull of competing phases."]}}